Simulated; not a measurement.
{"formula": "BaFe(PO4)F2", "space_group": "P2_1/c", "property": "band gap", "method": {"name": "HSE06, without phonons or spin–orbit coupling", "program": "dft", "known_error": "In our tests on 44 magnetic insulators of 3d metals, HSE06 missed the measured gap, mostly an edge of absorption, by 0.7 eV on average, and was usually too wide."}, "notes": ["Whether the gap is direct is judged in the zone of the magnetic cell, which is twice as large as the crystal's primitive cell and folds its bands.", "Excitations within a partly filled d shell can absorb light far below this gap.", "The remaining notes are on the crystal's structure and ground state.", "r²SCAN+U can choose the wrong magnetic order, or give one to a crystal that really has none."], "values": {"band_gap_eV": 3.67, "gap_type": "direct", "least_direct_gap_eV": 3.67, "sizes_of_the_largest_moments_within_atomic_spheres_μB": {"Fe": 4.08}}, "structure": {"cell": {"a": 5.243, "b": 12.789, "c": 7.951, "beta": 117.95}, "sites": [["Ba", "4e", 0.1438, 0.2026, 0.687], ["Fe", "2a", 0, 0, 0], ["Fe", "2d", 0.5, 0, 0.5], ["P", "4e", 0.3714, 0.6129, 0.3051], ["O", "4e", 0.227, 0.5965, 0.4331], ["O", "4e", 0.2764, 0.7176, 0.204], ["O", "4e", 0.2947, 0.1155, 0.0602], ["O", "4e", 0.3033, 0.5225, 0.1607], ["F", "4e", 0.1759, 0.5543, 0.7653], ["F", "4e", 0.3381, 0.1389, 0.4482]], "relaxed_in": "r²SCAN+U (U = 2.5 eV on Fe)", "starting_structure": "a calculated one from the Materials Project"}, "ground_state": {"method": "r²SCAN+U", "program": "dft", "energy_above_hull_meV_per_atom": 0, "band_gap_eV": 2.54, "magnetic_order": "antiferromagnetic"}, "run_times": {"this_property": ["HSE06 single point with band energies (72 atoms, 6 k-points, bands at 1 k-point, spin-polarised): 1.8 min on 32 vCPUs (AMD EPYC)."]}}